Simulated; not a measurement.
{"formula": "BaCuF4", "space_group": "Cmc2_1", "property": "effective masses", "method": {"name": "r²SCAN without spin–orbit coupling or phonons, as the bare bands' conductivity masses, averaged over each edge's carriers at 300 K", "program": "The DFT code and BoltzTraP2 26.3.1"}, "notes": ["A carrier's mass is the harmonic mean over directions.", "The distance to the next band is the least at one k-point, among the states within 0.1 eV of the edge.", "The moments are held in their order, which a real crystal may have lost at 300 K. Another order, even of nearly the same energy, can halve or double a heavy mass.", "Values are capped at 50 mₑ. A heavier mass is only rough, and the interpolation's noise can make it far too light.", "The remaining notes are on the crystal's structure and ground state.", "r²SCAN can choose the wrong magnetic order, or give one to a crystal that really has none."], "caution": "Some of these results are doubtful; see the notes after them.", "values": {"electron_mass_mₑ": 7.3, "electron_masses_by_direction_mₑ": {"along c": 2.5, "along a": "over 50", "along b": "over 50"}, "electron_density_of_states_mass_mₑ": 17, "effective_density_of_conduction_states_at_300_K_per_cm3": 1.8e+21, "distance_to_the_next_conduction_band_of_its_spin_eV": 0.0, "hole_mass_mₑ": 3.2, "hole_masses_by_direction_mₑ": {"along a": 1.1, "along c": 15, "along b": "over 50"}, "hole_density_of_states_mass_mₑ": 9.5, "effective_density_of_valence_states_at_300_K_per_cm3": 7.3e+20, "distance_to_the_next_valence_band_of_its_spin_eV": 0.0}, "structure": {"cell": {"a": 4.537, "b": 13.866, "c": 5.481}, "sites": [["Ba", "4a", 0, 0.1339, 0], ["Cu", "4a", 0, 0.4059, 0.023], ["F", "4a", 0, 0.0715, 0.5188], ["F", "4a", 0, 0.3008, 0.2398], ["F", "4a", 0, 0.3243, 0.7488], ["F", "4a", 0, 0.4813, 0.3206]], "relaxed_in": "r²SCAN", "starting_structure": "a measured one from the Crystallography Open Database"}, "ground_state": {"method": "r²SCAN", "program": "dft", "energy_above_hull_meV_per_atom": 0, "magnetic_order": "antiferromagnetic"}, "notes_on_the_results": {"notes": ["Electrons: 2.47 mₑ along c, 300 along a and 1600 along b, with a harmonic mean of 7.32. Their density-of-states mass, with all bands and valleys, is 17.0 mₑ. Two bands of one spin meet at the edge.", "Holes: 1.15 mₑ along a, 15.1 along c and 2300 along b, with a harmonic mean of 3.20. Their density-of-states mass, with all bands and valleys, is 9.45 mₑ. At the edge's own wavevector, the next band of its spin lies 0.27 eV lower. Among the states within 0.1 eV of the edge, that vertical distance falls to zero.", "The gap of these bands, 1.20 eV, is well under HSE06's, 4.44, but HSE06 can overstate the gaps of such compounds, so either may be the nearer.", "The magnetic cell is twice as large as the crystal's primitive cell. That folds the bands, so the next band can be the same one, brought from another wavevector.", "The remaining notes are on the crystal's structure and ground state.", "Learned potentials relaxed some other structures of this formula and put them higher, and DFT didn't calculate them, so one may still be lower.", "Without a U, the gap in r²SCAN of a compound with moments on an open d shell can be several times too narrow."], "on_the_method": {"known_error": "We have no test on magnets or on bands as narrow as its electrons' and holes', whose masses depend strongly on the functional, and whose real carriers often hop as small polarons."}}, "run_times": {"this_property": ["r²SCAN single point with band energies, 6 runs (24 atoms, 120 k-points, spin-polarised): from 27 s (bands at 1 k-point) to 3.1 min (bands at 320 k-points) on 16 vCPUs (AMD EPYC), summing to 12 min.", "BoltzTraP2, band interpolation and Boltzmann transport (24 atoms, 8 bands, 561 irreducible k-points): 5 s on 4 vCPUs (Intel Xeon).", "Together these used 3.3 vCPU-hours."]}}